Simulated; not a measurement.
{"material": "amorphous SiO₂/largely crystalline HfO₂ with an oxide layer of 75% La and 25% Ba", "family": "dipole layers between amorphous silica and largely crystalline hafnia", "design": {"dopant": "La", "codopant": "Ba", "share": 25}, "added_cations_1e14_per_cm2": {"Ba": 1.81, "La": 5.44}, "method": "Learned potentials made this structure. NEP89 quenched the two films, and PET-MAD relaxed them, and then, with every mass set to 25 u, melted the middle of the stack at 5000 K, held it at 3200 K for 4.5 ps, cooled it to 1400 K in 9 ps and then to 100 K, and relaxed it. r²SCAN at 500 eV (PAW, Γ point, dipole correction) then relaxed it for up to 12 steps, towards 0.12 eV/Å. Atoms tagged 0 stayed where the potentials put them, and those tagged 2 moved as one body. The undoped stacks' and crystalline oxides' values were calculated beforehand in the DFT code, with the same PAW files. A threshold shift is the vacuum step of a blank, which is the same stack with a layer of HfO₂, less this stack's.", "check_against_measurements": "This method missed its check: for six elements, differences between mean shifts were 0.32 V off, where 0.25 was allowed and predicting no change gives 0.44. That supports a large change's direction, and not its size. The other quantities are unchecked. No measured shift was compared for Ba.", "limits": "There is no silicon channel, gate metal or fixed charge, and the layer was put at the interface by hand. The potentials have no explicit long-range electrostatics. PET-MAD's energies favour large dipoles more than r²SCAN's do, so it probably exaggerates differences between layers. The slab's free faces can set its gap. The melt's height is fixed by an assumed volume for each oxide, which the added thickness mostly repeats.", "note": "This is one small glass. Its step scatters from glass to glass by 0.6 to 1.2 V, depending on the layer, so only the mean of many is a prediction. A state's shares are as the DFT code divides it among the atoms, and another division would give other shares.", "zero_of_the_shifts": "The blank only adds HfO₂ to HfO₂, which should shift nothing, yet its vacuum step lies 0.26 ± 0.05 V from that of the stack with no layer, for an unknown cause. So the zero of these shifts is unsure by about that much, and those from the blank were mostly more negative than the measured ones.", "threshold_shift_of_all_cells_V": {"mean": -0.888, "standard_error": 0.074, "cells": 128, "mean_from_the_stack_with_no_layer": -0.624}, "r2SCAN": {"vacuum_step_hafnia_less_silica_eV": -1.11, "slab_gap_eV": 4.404, "highest_filled_state_shares": {"O": 0.93, "Si": 0.0, "Hf": 0.04, "La": 0.01, "Ba": 0.02}, "lowest_empty_state_shares": {"O": 0.4, "Si": 0.0, "Hf": 0.6, "La": 0.01, "Ba": 0.0}, "threshold_shift_V": -0.259, "largest_force_left_eV_per_angstrom": 0.503, "dopants": {"Ba": {"effective_coordination_number": 5.53, "oxygen_bond_angstrom": 2.755, "share_of_its_oxygens_on_Si": 0.69, "share_of_its_oxygens_on_Hf": 0.38}, "La": {"effective_coordination_number": 6.04, "oxygen_bond_angstrom": 2.47, "share_of_its_oxygens_on_Si": 0.44, "share_of_its_oxygens_on_Hf": 0.56}}, "Si_O_Si_bridges": 42, "oxygens_on_one_Si": 12, "O_O_bonds": 0}, "structure_from_the_learned_potentials": {"cell_angstrom": [10.5, 10.5, 30.0], "elements": "O O Si O O O O Si Si O O Si O O O Si O O Si Si Si O O Si O O O Si O O Si Si O O O O O Si Si O O O Si Si O O Si O O Si O O O O O O O O O Si O Si Si O O O O Si Si O O Si Hf O O O Hf Hf O O O Hf O Hf O Hf Hf O O Hf Hf O O O O Hf O O O O Hf Hf O Hf Hf O O O O O O O O O Hf Hf Hf Hf O O O O O Hf O O Hf O O O O Hf O O O Hf Hf O O O Hf O O O La O O La O O O O Ba O O La O La O La La Ba O", "tags": "1000101110101100011011011111001100111011010100010001010111100101000010001122121211112122222221222112121221121122111212221221111111121222112212211111111111111111111", "positions_angstrom": [[0.214, 0.634, 12.787], [0.514, 7.755, 8.256], [7.578, 5.099, 6.294], [5.448, 2.96, 7.649], [2.057, 9.202, 12.388], [6.96, 9.418, 6.077], [1.786, 6.17, 12.801], [6.95, 0.046, 14.257], [3.055, 0.278, 9.838], [1.35, 4.02, 5.71], [8.908, 7.873, 12.106], [0.034, 3.964, 6.694], [1.813, 0.785, 10.757], [4.107, 8.674, 13.643], [3.249, 5.728, 5.94], [6.077, 6.374, 8.548], [7.47, 6.648, 5.721], [9.692, 6.774, 9.867], [0.945, 10.241, 11.689], [3.808, 7.034, 6.704], [6.561, 1.824, 11.974], [8.118, 1.053, 14.712], [5.039, 7.69, 5.876], [7.844, 7.644, 13.278], [8.229, 3.725, 18.879], [8.194, 9.235, 9.95], [7.418, 1.292, 10.67], [4.364, 3.877, 11.407], [6.71, 7.757, 7.981], [0.316, 5.029, 7.886], [7.939, 0.285, 9.487], [3.677, 8.898, 12.096], [4.504, 6.445, 8.078], [2.979, 3.756, 7.781], [5.818, 10.395, 15.384], [4.558, 3.985, 9.823], [1.695, 4.145, 16.005], [4.164, 3.02, 8.606], [0.245, 3.478, 16.399], [0.116, 9.225, 10.739], [4.05, 3.232, 5.458], [1.526, 5.689, 10.11], [5.555, 2.891, 6.042], [9.35, 8.213, 10.577], [9.461, 0.794, 8.888], [3.743, 1.508, 9.014], [9.966, 0.881, 7.359], [4.046, 10.045, 10.945], [0.534, 10.145, 7.046], [2.902, 4.169, 6.19], [2.411, 9.718, 8.786], [6.202, 6.345, 10.144], [6.595, 4.036, 5.53], [6.283, 0.486, 12.851], [0.008, 2.388, 7.082], [7.534, 9.023, 14.124], [6.412, 7.251, 12.629], [0.277, 4.096, 12.093], [4.13, 7.513, 11.333], [0.559, 6.25, 8.897], [9.084, 4.483, 6.129], [5.443, 6.588, 11.545], [1.488, 8.949, 7.7], [7.413, 2.93, 12.748], [8.576, 0.774, 6.549], [6.12, 1.372, 5.867], [6.996, 5.216, 7.83], [7.029, 0.372, 6.803], [1.507, 5.038, 11.673], [2.605, 8.134, 6.814], [6.599, 0.377, 8.428], [6.583, 7.89, 6.357], [1.661, 2.08, 19.053], [5.436, 9.071, 20.684], [6.516, 5.527, 24.534], [1.597, 0.279, 22.728], [6.901, 2.091, 19.254], [2.708, 9.026, 23.01], [3.098, 7.007, 18.693], [9.374, 3.777, 22.53], [2.878, 3.8, 18.743], [2.621, 5.493, 17.335], [6.509, 1.948, 17.287], [9.563, 3.804, 20.392], [4.074, 2.029, 24.499], [4.284, 0.246, 20.392], [0.122, 0.276, 24.116], [4.127, 0.28, 22.534], [9.322, 2.029, 24.49], [2.711, 2.029, 23.019], [7.958, 5.526, 23.007], [9.321, 5.532, 24.486], [6.517, 9.022, 24.535], [2.858, 2.037, 20.839], [1.265, 2.027, 24.542], [5.372, 0.273, 24.119], [4.124, 3.776, 22.535], [5.718, 0.148, 18.865], [10.479, 8.989, 16.365], [6.843, 3.774, 22.728], [4.793, 0.682, 16.982], [5.371, 7.274, 24.113], [8.557, 7.144, 18.855], [5.372, 3.775, 24.12], [7.96, 2.026, 23.012], [3.413, 5.54, 20.941], [3.742, 6.25, 15.876], [1.594, 3.777, 22.729], [0.194, 5.461, 20.195], [2.93, 9.075, 20.749], [9.372, 7.276, 22.523], [6.844, 0.275, 22.725], [0.199, 8.851, 20.067], [8.263, 0.316, 18.973], [7.1, 5.528, 18.942], [0.119, 3.777, 24.118], [6.965, 8.969, 19.251], [2.708, 5.528, 23.013], [1.264, 5.529, 24.536], [9.376, 0.28, 22.528], [5.868, 7.094, 19.327], [4.122, 7.274, 22.529], [6.517, 2.023, 24.539], [4.098, 3.71, 20.392], [8.219, 2.037, 20.899], [0.241, 2.103, 20.515], [9.719, 0.2, 20.345], [9.481, 4.322, 15.832], [1.16, 6.695, 16.819], [3.824, 9.311, 16.738], [3.192, 0.716, 18.604], [0.119, 7.276, 24.11], [8.264, 9.014, 20.866], [1.591, 7.277, 22.718], [4.074, 9.025, 24.485], [7.958, 9.026, 23.005], [4.129, 7.412, 20.393], [7.242, 8.815, 17.234], [6.842, 7.276, 22.717], [1.266, 9.024, 24.535], [9.703, 7.156, 20.48], [9.323, 9.027, 24.48], [4.072, 5.529, 24.49], [8.15, 5.494, 20.885], [9.212, 0.271, 16.716], [0.206, 2.028, 15.604], [5.027, 2.45, 11.827], [2.129, 7.46, 14.536], [0.292, 3.246, 18.024], [8.254, 6.599, 14.397], [4.053, 2.125, 15.955], [6.987, 5.802, 16.988], [6.598, 3.732, 15.51], [5.377, 1.996, 20.59], [5.083, 5.116, 12.149], [5.534, 7.972, 15.883], [2.797, 3.926, 11.792], [9.593, 2.634, 13.388], [0.448, 0.469, 18.57], [1.774, 8.972, 18.1], [9.197, 6.808, 16.496], [2.522, 2.202, 14.165], [5.697, 4.113, 19.268]]}, "structure_after_r2SCAN": {"cell_angstrom": [10.5, 10.5, 30.0], "elements": "O O Si O O O O Si Si O O Si O O O Si O O Si Si Si O O Si O O O Si O O Si Si O O O O O Si Si O O O Si Si O O Si O O Si O O O O O O O O O Si O Si Si O O O O Si Si O O Si Hf O O O Hf Hf O O O Hf O Hf O Hf Hf O O Hf Hf O O O O Hf O O O O Hf Hf O Hf Hf O O O O O O O O O Hf Hf Hf Hf O O O O O Hf O O Hf O O O O Hf O O O Hf Hf O O O Hf O O O La O O La O O O O Ba O O La O La O La La Ba O", "tags": "1000101110101100011011011111001100111011010100010001010111100101000010001122121211112122222221222112121221121122111212221221111111121222112212211111111111111111111", "positions_angstrom": [[0.149, 0.532, 12.682], [0.514, 7.755, 8.256], [7.578, 5.099, 6.294], [5.448, 2.96, 7.649], [2.031, 9.177, 12.193], [6.96, 9.418, 6.077], [1.816, 6.178, 12.807], [7.21, -0.058, 14.145], [3.01, 0.311, 9.801], [1.35, 4.02, 5.71], [8.918, 7.452, 11.892], [0.034, 3.964, 6.694], [1.722, 0.775, 10.68], [4.126, 8.893, 13.452], [3.249, 5.728, 5.94], [6.077, 6.374, 8.548], [7.47, 6.648, 5.721], [9.602, 6.683, 9.668], [0.856, 10.157, 11.56], [3.808, 7.034, 6.704], [6.6, 1.86, 11.993], [8.213, 1.054, 14.767], [5.039, 7.69, 5.876], [7.881, 7.729, 13.073], [8.731, 3.156, 18.452], [8.15, 9.186, 9.928], [7.4, 1.219, 10.705], [4.4, 3.962, 11.402], [6.71, 7.757, 7.981], [0.316, 5.029, 7.886], [7.934, 0.255, 9.491], [3.66, 8.952, 11.937], [4.504, 6.445, 8.078], [2.979, 3.756, 7.781], [6.348, 9.702, 15.29], [4.592, 3.992, 9.811], [2.228, 3.593, 15.745], [4.164, 3.02, 8.606], [0.746, 3.041, 16.143], [0.044, 9.116, 10.638], [4.05, 3.232, 5.458], [1.522, 5.745, 10.122], [5.555, 2.891, 6.042], [9.294, 8.085, 10.45], [9.461, 0.794, 8.888], [3.743, 1.508, 9.014], [9.966, 0.881, 7.359], [4.052, 10.153, 10.879], [0.534, 10.145, 7.046], [2.902, 4.169, 6.19], [2.411, 9.718, 8.786], [6.243, 6.357, 10.132], [6.595, 4.036, 5.53], [6.257, 0.633, 13.009], [0.008, 2.388, 7.082], [8.169, 9.294, 13.482], [6.363, 7.519, 12.511], [0.294, 4.098, 12.011], [4.111, 7.565, 11.181], [0.559, 6.25, 8.897], [9.084, 4.483, 6.129], [5.446, 6.699, 11.486], [1.488, 8.949, 7.7], [7.506, 2.962, 12.707], [8.576, 0.774, 6.549], [6.12, 1.372, 5.867], [6.996, 5.216, 7.83], [7.029, 0.372, 6.803], [1.532, 5.063, 11.682], [2.605, 8.134, 6.814], [6.599, 0.377, 8.428], [6.583, 7.89, 6.357], [2.174, 1.529, 18.699], [6.041, 8.514, 20.369], [7.079, 4.966, 24.122], [2.16, -0.282, 22.316], [7.397, 1.595, 18.788], [3.271, 8.465, 22.598], [3.721, 6.483, 18.339], [9.937, 3.217, 22.117], [3.416, 3.223, 18.37], [3.086, 4.957, 17.047], [6.459, 1.554, 17.072], [10.118, 3.241, 19.961], [4.637, 1.468, 24.086], [4.841, -0.346, 19.989], [0.685, -0.285, 23.703], [4.69, -0.281, 22.122], [9.886, 1.468, 24.077], [3.274, 1.468, 22.606], [8.521, 4.966, 22.594], [9.884, 4.971, 24.073], [7.081, 8.461, 24.122], [3.41, 1.457, 20.438], [1.828, 1.466, 24.13], [5.936, -0.287, 23.707], [4.688, 3.215, 22.122], [6.124, -0.612, 18.35], [11.135, 8.494, 15.69], [7.407, 3.214, 22.315], [5.008, 0.056, 16.579], [5.934, 6.713, 23.7], [9.27, 6.412, 18.391], [5.935, 3.214, 23.708], [8.523, 1.465, 22.6], [3.974, 4.995, 20.536], [4.394, 5.518, 15.72], [2.158, 3.216, 22.316], [0.804, 4.878, 19.912], [3.51, 8.482, 20.319], [9.935, 6.715, 22.111], [7.407, -0.285, 22.312], [0.713, 8.321, 19.758], [8.711, -0.128, 18.509], [7.695, 4.994, 18.519], [0.682, 3.216, 23.705], [7.531, 8.505, 18.851], [3.271, 4.968, 22.6], [1.827, 4.969, 24.124], [9.939, -0.28, 22.115], [6.456, 6.651, 18.744], [4.685, 6.714, 22.116], [7.08, 1.462, 24.126], [4.638, 3.163, 20.004], [8.778, 1.478, 20.485], [0.794, 1.545, 20.169], [10.187, -0.285, 19.928], [10.086, 3.992, 15.516], [1.646, 6.236, 16.636], [4.06, 8.679, 16.343], [3.628, 0.11, 18.254], [0.682, 6.716, 23.697], [8.806, 8.494, 20.43], [2.154, 6.716, 22.305], [4.637, 8.464, 24.072], [8.521, 8.465, 22.592], [4.765, 6.855, 20.001], [8.09, 8.22, 16.902], [7.405, 6.715, 22.305], [1.829, 8.463, 24.122], [10.295, 6.554, 20.087], [9.886, 8.467, 24.068], [4.636, 4.969, 24.078], [8.726, 4.947, 20.47], [9.753, -0.293, 16.198], [0.563, 1.606, 15.366], [5.078, 2.548, 11.875], [2.483, 7.54, 14.499], [0.78, 2.809, 17.781], [8.008, 6.789, 14.354], [4.285, 1.386, 15.419], [7.471, 5.209, 16.58], [6.254, 3.268, 15.233], [5.928, 1.4, 20.124], [5.083, 5.24, 12.126], [6.096, 7.202, 15.994], [2.83, 3.947, 11.759], [9.699, 2.632, 13.359], [0.895, -0.052, 18.174], [2.275, 8.392, 17.914], [9.691, 6.373, 16.026], [2.731, 1.606, 13.622], [6.25, 3.705, 19.023]]}, "run_times": ["melt and quench of 2 cells with the learned potential PET-MAD, 64 runs (163 atoms): 2,052 to 6,384 s each on 4 vCPUs (AMD EPYC, Intel Xeon).", "r²SCAN relaxation, 128 runs (163 atoms): 150 to 1,364 s each on 16 vCPUs (AMD EPYC, Intel Xeon).", "HSE06 single point, 4 runs (163 atoms): 572 to 714 s each on 16 vCPUs (AMD EPYC)."]}